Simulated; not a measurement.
{"formula": "HfAgZn11", "space_group": "C2/m", "property": "orbital make-up of the electronic states", "method": {"name": "r²SCAN, with Löwdin's projections of the states", "program": "our DFT code", "known_error": "In our tests on 61 crystals, our DFT code and VASP agreed within 0.05 eV on a centre and 1 point on a share nine times in ten, but another choice of orbitals often changes a share by 10 to 60% of itself, and typically moves a centre by 0.1 eV, or by 0.3 for an early metal's d and 0.7 for a metal's p."}, "notes": ["Our DFT code projects the states on free atoms' orbitals, made orthogonal by Löwdin's method, and our own script averages over energy, so counts and shares are approximate.", "A shell's centre is the mean energy of the middle 80% of its filled states, over all its element's atoms, and its marks are the means around their 10% and 90% points. Its count includes its share of the bonds, so a formally empty shell has one too.", "In our tests against measurement (in arXiv:1505.05245 and arXiv:2007.11150), r²SCAN put the d states of Zn and Cd 1.6 to 3.2 eV too high.", "Energies are from the Fermi level, and states are counted down to −12 eV, or −17 for Hf 5d and Zn 3d. A shell may have gaps between its marks, so its centre is a mean and needn't be a level. Weight in a distant band can pull a mark far out, and the centre too.", "Densities of states are of both spins, and are converged to about 5%, except beside narrow peaks and in dips. Those at the Fermi level are averaged over about 0.1 eV, so beside a steep edge they take in its tail.", "These states are calculated without spin–orbit coupling, which would split Hf 5d."], "caution": "Some of these results are doubtful; see the notes after them.", "values": {"filled_shells": {"Hf 5d": {"electrons_per_atom": 3.9, "centre_eV": -1.99, "lower_mark_eV": -6.5, "upper_mark_eV": -0.4}, "Ag 4d": {"electrons_per_atom": 9.8, "centre_eV": -5.93, "lower_mark_eV": -7.8, "upper_mark_eV": -4.7}, "Zn 3d": {"electrons_per_atom": 10.0, "centre_eV": -7.87, "lower_mark_eV": -8.6, "upper_mark_eV": -7.2}}, "states_at_the_fermi_level_per_eV_per_atom": 0.2, "mean_states_per_eV_per_atom_in_ranges_from_the_fermi_level": {"−1.5 to 0 eV": 0.32, "−0.3 to 0 eV": 0.2, "0 to 0.3 eV": 0.23, "0 to 1.5 eV": 0.21}, "shares_at_the_fermi_level_percent": {"Hf 5d": 33, "Zn 3d": 2, "Ag 4d": 1, "the rest": 64}, "states_at_the_fermi_level_per_eV_per_atom_of_its_element": {"Hf 5d": 0.86, "Ag 4d": 0.03, "Zn 3d": 0.006}}, "structure": {"cell": {"a": 5.156, "b": 12.163, "c": 6.678, "beta": 112.84}, "sites": [["Hf", "2a", 0, 0, 0], ["Ag", "2d", 0, 0.5, 0.5], ["Zn", "2c", 0, 0, 0.5], ["Zn", "4e", 0.25, 0.25, 0], ["Zn", "8j", 0.1118, 0.3936, 0.2083], ["Zn", "8j", 0.1684, 0.1774, 0.3479]], "relaxed_in": "r²SCAN", "starting_structure": "a calculated one from the Alexandria database"}, "ground_state": {"method": "r²SCAN", "program": "our DFT code", "energy_above_hull_meV_per_atom": 31, "magnetic_order": "none"}, "notes_on_the_results": {"notes": ["Within 1.5 eV of the Fermi level the density of states, per eV and atom and averaged over about 0.1 eV, is highest (0.39) at −1.10 eV. Within 1.5 eV of the Fermi level it is lowest (0.14) at +1.15 eV.", "The rest of the states lies in shells that aren't named, such as most elements' outer s, or in no orbital, as between the atoms. At the Fermi level it is so large that the named shells are a poor description. Most metals' empty p shells aren't projected on, so their neighbours' counts and shares take in part of that weight."]}, "run_times": {"this_property": ["Our DFT code, r²SCAN single point with density of states (13 atoms, 384 k-points, 2,475-point k-mesh for the density of states): 70 s on 16 vCPUs (Intel Xeon)."]}}